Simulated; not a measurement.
{"formula": "RbCaZnF6", "space_group": "Imma", "property": "Bader charges", "method": {"name": "r²SCAN, with Bader's analysis of the density", "program": "our DFT code", "known_error": "In our tests on over 100 crystals, our DFT code's and VASP's mean charges of an element differed by 0.01 e in the median, and by about 0.3 e at most, in perchlorates, where our DFT code's match a calculation with all the electrons."}, "notes": ["Sites are numbered by element in the order of the structure's list, and are given only where an element's atoms differ by 0.05 e or more.", "A Bader charge is not an oxidation state: in a salt it's usually smaller, and in an alloy it also counts how the atoms share the space.", "Our own script averages the atoms' charges, and gives any maximum of the density on a bond between two like atoms of a non-metal or metalloid to those atoms.", "The remaining notes are on the crystal's structure and ground state.", "By the formula's charges, its anions' p bands have holes, which r²SCAN tends to spread too far. A real crystal would probably trap those, on single anions or between two, and so have a wider gap.", "r²SCAN can choose the wrong magnetic order, or give one to a crystal that really has none."], "structure": {"cell": {"a": 7.405, "b": 7.571, "c": 9.774}, "sites": [["Rb", "4e", 0, 0.25, 0.6529], ["Ca", "4c", 0.25, 0.25, 0.25], ["Zn", "4a", 0, 0, 0], ["F", "4e", 0, 0.25, 0.079], ["F", "4e", 0, 0.25, 0.3712], ["F", "16j", 0.1792, 0.0323, 0.8669]], "relaxed_in": "r²SCAN", "starting_structure": "a calculated one from the Alexandria database"}, "values": {"mean_charges_e": {"Rb": 0.93, "Ca": 1.7, "Zn": 1.72, "F": -0.72}, "charges_of_unlike_sites_e": {"F1": -0.81, "F2": -0.84, "F3": -0.67}, "mean_basin_volumes_Å3": {"Rb": 25.6, "Ca": 11.9, "Zn": 7.4, "F": 15.2}}, "ground_state": {"method": "r²SCAN", "program": "our DFT code", "energy_above_hull_meV_per_atom": 31, "magnetic_order": "antiferromagnetic"}, "run_times": {"this_property": ["Our DFT code, r²SCAN single point with Bader charges (18 atoms, 5×5×5 k-mesh, spin-polarised): 13 s on 16 vCPUs (AMD EPYC)."]}}